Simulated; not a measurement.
{"material": "amorphous SiO₂/largely crystalline HfO₂ with an oxide layer of 75% Y and 25% Gd", "family": "dipole layers between amorphous silica and largely crystalline hafnia", "design": {"dopant": "Y", "codopant": "Gd", "share": 25}, "added_cations_1e14_per_cm2": {"Gd": 1.81, "Y": 5.44}, "method": "Learned potentials made this structure. NEP89 quenched the two films, and PET-MAD relaxed them, and then, with every mass set to 25 u, melted the middle of the stack at 5000 K, held it at 3200 K for 4.5 ps, cooled it to 1400 K in 9 ps and then to 100 K, and relaxed it. r²SCAN in VASP at 420 eV (PAW, Γ point, dipole correction) then relaxed it for up to 12 steps, towards 0.12 eV/Å. Atoms tagged 0 stayed where the potentials put them, and those tagged 2 moved as one body. A threshold shift is the vacuum step of a blank, which is the same stack with a layer of HfO₂, less this stack's. The learned potential is poor for open 4f shells, so it melted Y in place of Gd, and only the DFT relaxation tells the two apart. There Gd is trivalent, with its 4f electrons held in the core, so their levels are left out of the gap. Our DFT code has no PAW file of Eu, Gd or Yb with 4f in the core, so VASP calculated these cells. The undoped ones are our DFT code's.", "check_against_measurements": "This method missed its check: for six elements, differences between mean shifts were 0.32 V off, where 0.25 was allowed and predicting no change gives 0.44. That supports a large change's direction, and not its size. The other quantities are unchecked. Measured with Gd alone, in other stacks: about −0.35 V from a cap of unknown dose, though +0.11 V without the gate's silicon overlayer (Caraveo-Frescas et al., Applied Physics Letters, 2012). Measured with Y alone, in other stacks: −0.14 V for 0.1 nm of its oxide, and −0.22 V for 0.7 nm (Zheng et al., IEEE Transactions on Electron Devices, 2022).", "limits": "There is no silicon channel, gate metal or fixed charge, and the layer was put at the interface by hand. The potentials have no explicit long-range electrostatics. PET-MAD's energies favour large dipoles more than r²SCAN's do, so it probably exaggerates differences between layers. The slab's free faces can set its gap. The melt's height is fixed by an assumed volume for each oxide, which the added thickness mostly repeats.", "note": "This is one small glass. Its step scatters from glass to glass by 0.6 to 1.2 V, depending on the layer, so only the mean of many is a prediction. A state's shares are of its weight inside VASP's PAW spheres, and another division would give other shares.", "zero_of_the_shifts": "The blank only adds HfO₂ to HfO₂, which should shift nothing, yet its vacuum step lies 0.26 ± 0.05 V from that of the stack with no layer, for an unknown cause. So the zero of these shifts is unsure by about that much, and those from the blank were mostly more negative than the measured ones.", "threshold_shift_of_all_cells_V": {"mean": -0.417, "standard_error": 0.066, "cells": 128, "mean_from_the_stack_with_no_layer": -0.152}, "r2SCAN": {"vacuum_step_hafnia_less_silica_eV": -1.308, "slab_gap_eV": 4.274, "highest_filled_state_shares": {"O": 0.91, "Si": 0.0, "Hf": 0.04, "Gd": 0.0, "Y": 0.04}, "lowest_empty_state_shares": {"O": 0.14, "Si": 0.0, "Hf": 0.86, "Gd": 0.0, "Y": 0.0}, "threshold_shift_V": -0.242, "largest_force_left_eV_per_angstrom": 0.111, "dopants": {"Gd": {"effective_coordination_number": 4.18, "oxygen_bond_angstrom": 2.233, "share_of_its_oxygens_on_Si": 0.44, "share_of_its_oxygens_on_Hf": 0.56}, "Y": {"effective_coordination_number": 5.82, "oxygen_bond_angstrom": 2.288, "share_of_its_oxygens_on_Si": 0.36, "share_of_its_oxygens_on_Hf": 0.68}}, "Si_O_Si_bridges": 41, "oxygens_on_one_Si": 14, "O_O_bonds": 0}, "structure_from_the_learned_potentials": {"cell_angstrom": [10.5, 10.5, 29.0], "elements": "O O Si O O O O O O O Si O O O Si Si O O Si Si O O Si Si O O Si O Si Si O Si Si Si Si Si O Si Si O Si O Si O O O O O Si O O O O O O Si O O O O O O O Si O O Si O O O O O Hf O O Hf O O O O O Hf Hf Hf O Hf O O O O Hf O O O Hf O O Hf Hf O O O O O O O Hf O O O Hf Hf Hf O O O O O O O O Hf O O O Hf Hf Hf O Hf O Hf O O Hf O O O O Hf Hf Hf O O O Gd O Y O Gd Y Y Y O Y O O O O O O Y O O", "tags": "01011101001011010000100101111100011100000000010100001111011111011111100021121221221111222221221111221121121221112112212122112112122221121122122111111111111111111111", "positions_angstrom": [[8.918, 8.432, 8.19], [5.451, 10.264, 14.85], [9.775, 1.052, 6.956], [8.12, 10.129, 9.921], [0.13, 8.977, 10.053], [3.191, 9.141, 14.443], [4.837, 8.443, 7.788], [10.109, 3.713, 13.406], [6.283, 1.078, 8.404], [0.777, 1.049, 6.369], [8.578, 7.688, 12.392], [5.702, 6.305, 5.359], [0.89, 0.824, 11.173], [4.976, 6.566, 9.77], [7.134, 6.383, 6.232], [4.469, 9.818, 11.123], [3.78, 4.45, 5.104], [2.109, 9.531, 5.244], [1.842, 8.138, 6.085], [5.511, 2.351, 7.758], [9.082, 6.25, 12.982], [2.535, 3.349, 7.058], [4.111, 5.93, 5.755], [8.666, 3.347, 10.201], [6.579, 3.515, 7.535], [4.52, 8.276, 11.637], [0.459, 1.521, 9.77], [5.181, 5.791, 12.301], [10.352, 9.247, 14.21], [9.07, 8.81, 9.736], [4.159, 5.885, 7.379], [8.142, 3.76, 7.257], [2.794, 3.078, 8.627], [5.127, 5.47, 13.889], [2.008, 4.804, 11.143], [9.705, 4.866, 12.358], [8.94, 2.442, 6.657], [2.239, 0.499, 5.942], [9.228, 8.556, 6.599], [8.087, 7.658, 5.83], [5.133, 6.892, 8.222], [8.111, 5.044, 6.232], [3.501, 2.99, 5.794], [4.367, 2.756, 8.827], [4.866, 2.257, 6.284], [10.182, 2.804, 10.361], [2.849, 6.98, 5.436], [7.375, 8.317, 13.199], [3.508, 9.333, 8.117], [3.264, 0.193, 7.223], [6.653, 6.576, 7.774], [2.259, 8.384, 7.654], [8.445, 7.703, 10.773], [0.473, 5.302, 11.403], [2.396, 3.669, 12.205], [4.015, 0.028, 14.14], [0.204, 7.961, 6.142], [2.347, 4.314, 9.601], [7.566, 2.157, 10.351], [3.587, 5.798, 14.483], [5.789, 0.134, 10.787], [0.838, 8.036, 14.744], [8.663, 4.085, 8.768], [6.976, 0.737, 9.847], [3.48, 9.698, 9.761], [8.466, 4.383, 11.398], [4.38, 6.698, 11.252], [1.859, 1.833, 9.035], [3.356, 1.444, 14.615], [9.102, 10.183, 6.347], [2.8, 1.732, 5.011], [9.939, 0.973, 8.576], [10.328, 7.979, 23.562], [10.278, 10.338, 18.229], [7.98, 7.138, 16.795], [6.827, 2.732, 23.565], [8.687, 2.653, 19.933], [1.58, 4.025, 23.936], [3.327, 1.256, 22.175], [6.395, 2.177, 18.804], [10.326, 9.231, 21.978], [3.327, 2.73, 23.562], [10.277, 3.771, 16.443], [8.344, 6.539, 18.764], [0.628, 0.083, 13.834], [10.009, 7.292, 16.212], [8.578, 1.586, 23.989], [3.327, 6.507, 22.177], [6.828, 6.506, 22.176], [8.576, 9.275, 23.937], [8.578, 5.394, 22.464], [8.532, 10.45, 20.3], [10.328, 6.509, 22.173], [1.576, 1.584, 23.987], [3.145, 9.027, 19.892], [5.139, 4.621, 16.824], [3.162, 10.001, 18.157], [10.374, 3.714, 19.846], [3.328, 7.98, 23.564], [5.077, 1.584, 23.988], [1.559, 10.378, 20.335], [8.493, 2.897, 16.372], [10.327, 1.258, 22.176], [1.58, 2.608, 20.084], [8.579, 7.958, 20.162], [5.078, 6.834, 23.989], [4.956, 6.118, 18.139], [6.826, 9.23, 21.98], [10.326, 3.981, 21.982], [7.149, 4.952, 18.224], [6.933, 9.175, 19.844], [10.239, 9.142, 19.814], [6.829, 7.979, 23.563], [1.568, 6.796, 16.727], [6.951, 10.056, 18.02], [5.073, 4.025, 23.937], [8.574, 4.026, 23.939], [9.151, 9.043, 15.3], [6.828, 1.257, 22.177], [1.437, 3.202, 15.518], [8.58, 6.834, 23.989], [5.077, 0.144, 22.464], [5.055, 4.75, 20.075], [10.498, 2.526, 18.058], [3.327, 3.98, 21.979], [3.203, 3.76, 19.718], [6.967, 3.75, 19.838], [1.576, 0.145, 22.461], [5.046, 10.09, 20.159], [5.077, 5.395, 22.464], [5.076, 9.274, 23.937], [8.576, 0.145, 22.464], [6.827, 3.979, 21.981], [8.619, 5.174, 20.342], [1.543, 6.421, 18.735], [1.575, 9.275, 23.935], [1.376, 7.918, 20.072], [3.541, 2.341, 18.218], [3.327, 9.229, 21.979], [10.327, 2.73, 23.565], [2.967, 7.462, 15.44], [1.576, 5.395, 22.464], [1.576, 6.834, 23.989], [10.163, 7.575, 18.249], [5.423, 3.942, 14.331], [5.034, 0.666, 18.036], [9.903, 8.704, 12.705], [1.257, 2.256, 13.367], [10.37, 5.042, 18.246], [1.342, 9.358, 11.666], [3.64, 3.521, 15.704], [8.534, 1.272, 18.206], [1.604, 1.088, 18.471], [2.815, 6.271, 11.291], [6.769, 8.452, 15.232], [2.985, 4.986, 18.165], [3.527, 7.225, 19.134], [6.234, 6.349, 14.675], [1.573, 5.121, 20.335], [3.728, 0.042, 12.397], [6.389, 7.344, 19.073], [7.157, 4.682, 15.906], [4.559, 7.477, 16.62], [9.533, 5.458, 15.68]]}, "structure_after_r2SCAN": {"cell_angstrom": [10.5, 10.5, 29.0], "elements": "O O Si O O O O O O O Si O O O Si Si O O Si Si O O Si Si O O Si O Si Si O Si Si Si Si Si O Si Si O Si O Si O O O O O Si O O O O O O Si O O O O O O O Si O O Si O O O O O Hf O O Hf O O O O O Hf Hf Hf O Hf O O O O Hf O O O Hf O O Hf Hf O O O O O O O Hf O O O Hf Hf Hf O O O O O O O O Hf O O O Hf Hf Hf O Hf O Hf O O Hf O O O O Hf Hf Hf O O O Gd O Y O Gd Y Y Y O Y O O O O O O Y O O", "tags": "01011101001011010000100101111100011100000000010100001111011111011111100021121221221111222221221111221121121221112112212122112112122221121122122111111111111111111111", "positions_angstrom": [[8.918, 8.432, 8.19], [4.985, 10.264, 14.945], [9.775, 1.052, 6.956], [8.168, 10.178, 9.9], [0.066, 8.795, 10.115], [2.822, 9.136, 14.011], [4.837, 8.443, 7.788], [9.961, 3.868, 13.385], [6.283, 1.078, 8.404], [0.777, 1.049, 6.369], [8.299, 7.804, 12.306], [5.702, 6.305, 5.359], [0.86, 0.699, 11.151], [4.913, 6.631, 9.756], [7.134, 6.383, 6.232], [4.426, 9.837, 11.072], [3.78, 4.45, 5.104], [2.109, 9.531, 5.244], [1.842, 8.138, 6.085], [5.511, 2.351, 7.758], [9.022, 6.438, 12.915], [2.535, 3.349, 7.058], [4.111, 5.93, 5.755], [8.613, 3.356, 10.212], [6.579, 3.515, 7.535], [4.335, 8.306, 11.633], [0.434, 1.491, 9.793], [4.89, 5.69, 12.111], [9.918, 9.449, 14.12], [9.011, 8.785, 9.733], [4.159, 5.885, 7.379], [8.142, 3.76, 7.257], [2.794, 3.078, 8.627], [4.686, 5.4, 13.687], [1.862, 4.894, 11.026], [9.576, 5.006, 12.3], [8.94, 2.442, 6.657], [2.239, 0.499, 5.942], [9.228, 8.556, 6.599], [8.087, 7.658, 5.83], [5.133, 6.892, 8.222], [8.111, 5.044, 6.232], [3.501, 2.99, 5.794], [4.367, 2.756, 8.827], [4.866, 2.257, 6.284], [10.107, 2.731, 10.468], [2.849, 6.98, 5.436], [7.005, 8.253, 13.082], [3.508, 9.333, 8.117], [3.264, 0.193, 7.223], [6.653, 6.576, 7.774], [2.259, 8.384, 7.654], [8.217, 7.718, 10.69], [0.312, 5.371, 11.283], [2.219, 3.772, 12.107], [3.696, 0.029, 13.969], [0.204, 7.961, 6.142], [2.297, 4.363, 9.525], [7.507, 2.172, 10.368], [3.189, 5.949, 14.151], [5.812, 0.046, 10.753], [0.48, 8.212, 14.469], [8.663, 4.085, 8.768], [6.973, 0.732, 9.845], [3.471, 9.733, 9.717], [8.356, 4.442, 11.367], [4.186, 6.752, 11.164], [1.837, 1.866, 9.091], [2.97, 1.383, 14.459], [9.102, 10.183, 6.347], [2.8, 1.732, 5.011], [9.939, 0.973, 8.576], [9.865, 7.673, 22.975], [9.84, 10.102, 17.684], [7.613, 7.088, 16.447], [6.365, 2.425, 22.977], [8.217, 2.353, 19.367], [1.118, 3.719, 23.349], [2.865, 0.95, 21.588], [5.96, 1.913, 18.118], [9.863, 8.925, 21.391], [2.865, 2.424, 22.975], [9.796, 3.58, 15.884], [8.023, 6.234, 18.246], [0.154, 0.331, 13.93], [9.579, 7.15, 15.714], [8.115, 1.28, 23.402], [2.865, 6.201, 21.59], [6.366, 6.2, 21.589], [8.114, 8.968, 23.349], [8.115, 5.088, 21.876], [8.061, 10.164, 19.725], [9.866, 6.203, 21.586], [1.114, 1.278, 23.4], [2.67, 8.828, 19.309], [4.778, 4.525, 16.514], [2.648, 9.721, 17.516], [9.897, 3.424, 19.288], [2.865, 7.674, 22.976], [4.615, 1.278, 23.401], [1.116, 10.145, 19.746], [8.083, 2.595, 15.729], [9.864, 0.951, 21.589], [1.126, 2.349, 19.471], [8.169, 7.694, 19.595], [4.616, 6.528, 23.401], [4.519, 5.989, 17.752], [6.364, 8.924, 21.393], [9.864, 3.675, 21.395], [6.938, 4.6, 17.676], [6.496, 8.888, 19.273], [9.801, 8.897, 19.252], [6.366, 7.673, 22.976], [1.127, 6.565, 16.194], [6.52, 9.704, 17.416], [4.611, 3.719, 23.35], [8.112, 3.72, 23.351], [8.727, 9.041, 15.137], [6.365, 0.951, 21.589], [1.08, 3.03, 15.27], [8.117, 6.528, 23.402], [4.615, -0.162, 21.876], [4.612, 4.504, 19.523], [9.99, 2.306, 17.491], [2.865, 3.674, 21.391], [2.738, 3.504, 19.179], [6.529, 3.441, 19.233], [1.114, -0.162, 21.874], [4.591, 9.769, 19.563], [4.615, 5.088, 21.877], [4.614, 8.968, 23.35], [8.114, -0.161, 21.876], [6.365, 3.673, 21.393], [8.18, 4.867, 19.822], [1.077, 6.167, 18.216], [1.113, 8.969, 23.347], [0.929, 7.682, 19.534], [3.13, 2.119, 17.672], [2.865, 8.923, 21.392], [9.865, 2.424, 22.977], [2.568, 7.511, 15.163], [1.114, 5.089, 21.877], [1.114, 6.528, 23.401], [9.797, 7.329, 17.727], [4.866, 3.84, 14.076], [4.596, 0.347, 17.239], [9.487, 8.98, 12.58], [1.034, 2.263, 13.12], [9.923, 4.813, 17.769], [1.22, 9.178, 11.774], [3.183, 3.383, 15.633], [8.082, 1.003, 17.584], [1.135, 0.876, 17.815], [2.593, 6.414, 11.127], [6.338, 8.309, 15.145], [2.51, 4.72, 17.618], [3.029, 6.988, 18.633], [5.87, 6.189, 14.463], [1.128, 4.848, 19.784], [3.736, 0.179, 12.284], [6.003, 7.009, 18.623], [6.707, 4.358, 15.458], [4.202, 7.468, 16.269], [8.96, 5.307, 15.378]]}, "run_times": ["melt and quench of 2 cells with the learned potential PET-MAD, 64 runs (164 atoms): 2,762 to 4,802 s each on 4 vCPUs (AMD EPYC, Intel Xeon).", "r²SCAN relaxation in VASP, 128 runs (164 atoms): 996 to 7,577 s each on 16 vCPUs (AMD EPYC, Intel Xeon).", "HSE06 single point in VASP, 4 runs (164 atoms): 1,537 to 2,194 s each on 16 vCPUs (AMD EPYC, Intel Xeon)."]}